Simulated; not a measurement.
{"property": "XPS core-level shifts at a defect", "host": "α-quartz SiO₂", "formula": "SiO2", "space_group": "P3_221", "defect": "As on a site of Si next to S on a site of O", "symbol": "As_Si–S_O(+1)", "charge": 1, "series": ["Core-level shifts of S in α-quartz SiO₂", "Core-level shifts of As in α-quartz SiO₂", "Core-level shifts of the host's atoms around a guest on a site of Si next to S on a site of O in α-quartz SiO₂"], "method": "Every value is calculated by DFT, and not measured, in the plane-wave PAW program VASP 6.6.1. The cell has 144 sites, on a lattice from r²SCAN in our DFT code, with one mean-value k-point, a cutoff of 410 eV and the PAW files As_GW, O, S_GW and Si_GW. The start is the lowest state of this charge in an earlier search of many sites, shapes and spins, in r²SCAN and HSE06. Its relaxation is in the meta-GGA r²SCAN, as a closed shell. That state's bonds, charges and core levels are used to choose at most three atoms, within 5.5 Å of the defect. On that structure, r²SCAN, the screened hybrid HSE06 and the GGA PBEsol give each one's binding energy as the difference of two total energies (ΔSCF), without and with a whole core hole. Its electron leaves the cell, the valence electrons relax, and the atoms and the other core electrons are held. The hole has no spin, and there is no spin–orbit coupling. Such an energy holds a constant of the PAW file, so only its shift is given, from a reference in the same supercell. Our own code aligns each cell with the perfect one by its far atoms' core levels, and takes out the potential of a charged defect's images, as Kumagai and Oba's point charges (Phys. Rev. B 89, 195205) in the crystal's calculated static permittivity. Bader charges are from critic2, with the smooth valence density summed in the whole density's basins, so they can differ from all-electron ones. The warm-ups start from neutral atoms' density, which in a charged cell draws a harmless warning from VASP's mixer (BRMIX).", "definitions": "A positive shift is to a higher binding energy. It's that between two peaks of one sample, with one Fermi level, in the limit of few defects. A defect that moves the Fermi level also moves all the peaks together, which isn't counted. A charged defect's own potential is counted, with no screening by free carriers or by a nearby defect of the other sign. The initial-state part is from the Kohn–Sham core level in the ground state, and the screening part is the rest, which is negative where the electrons screen the hole better than at the reference. The final state is the one that an SCF with a closed shell reached, and there are no satellites, widths or intensities. Few atoms lie beside a dilute defect, so a shift doesn't show that its peak could be seen. A small v is a vacancy.", "lab_check": "This method missed its lab check, whose mark was a mean miss of 25%. On 36 shifts of a host's atom with one or two known bonds changed, r²SCAN's mean miss was 0.63 eV, or 56% of the measured shifts' mean size (59% in HSE06 and 52% in PBEsol). Of the 34 that were measured at 0.3 eV or more, it gave 33 the right sign and 1 almost no shift, but it gave the smaller shift of Si–H in silicon the wrong sign. All are lines of O, C, Si, Ge or As, so no metal's line was checked, and none was measured at a lone defect in a bulk crystal. They are of the same bond at a surface, at an interface or in a film, where its strain, screening and charge differ. Our shift was too large in 13 of the 14 where our defect was charged (mostly O–H), and too small in 15 of the 22 where it was neutral. On 6 shifts between two forms of a guest, mostly in heavily doped or implanted samples, r²SCAN's mean miss was 2.55 eV (89%), with every sign right. Most of that miss is from two shifts in SiO₂ between forms of opposite charge, which it made about 2.5 times too large.", "known_error": "In our tests in r²SCAN, a cell about twice as large moved 35 shifts at 16 charged defects by a mean 0.02 eV (1.5% of their mean size) and at most 0.08, and 12 shifts at 6 neutral ones by a mean 0.04 eV (6%) and at most 0.15, at a deep defect in silicon. A cutoff of 600 eV with harder PAW files for the light elements moved 20 shifts by a mean 0.01 eV (0.7%). Like atoms' core levels in the perfect cells differ by up to 0.04 eV, and mostly by under 0.01, so a shift of under 0.1 eV means little. Searching 61 defects again, with three times the random moves, found a lower state at 7 of their 183 stable charges (4%).", "notes": ["In our tests on a few gas molecules, the frozen core of this PAW file for S made S 2p shifts about 6% larger than all-electron ΔSCF's in PySCF.", "This PAW file for As freezes the shallow 3d shell that holds the hole, which can put its shifts off, above all beside O or F. "], "lines": [{"line": "S 2p", "atom": "S1", "which": "the defect's own S", "neighbours_in_r²SCAN": "1 As at 2.10 Å and 1 Si at 2.14 Å", "Bader_charge_in_r²SCAN_e": -0.75, "against": "the line of S_O(0) in the same crystal", "shift_eV": {"r²SCAN": 2.26, "HSE06": 2.33, "PBEsol": 2.17}, "agreement_between_methods": "The three methods agree on the sign. They span 0.16 eV, or 7% of their mean size.", "parts_in_r²SCAN_eV": {"initial_state": 2.52, "screening": -0.26}, "alignment_and_images_included_in_r²SCAN_eV": 0.74, "reference_sites_in_r²SCAN": [{"neighbours": "2 Si at 2.07 to 2.08 Å", "Bader_charge_e": -1.39}]}, {"line": "As 3d", "atom": "As2", "which": "the defect's own As", "neighbours_in_r²SCAN": "3 O at 1.69 to 1.70 Å and 1 S at 2.10 Å", "Bader_charge_in_r²SCAN_e": 2.37, "against": "the line of As_Si(+1) in the same crystal", "shift_eV": {"r²SCAN": -0.72, "HSE06": -0.71, "PBEsol": -0.67}, "agreement_between_methods": "The three methods agree on the sign. They span 0.05 eV, or 7% of their mean size.", "parts_in_r²SCAN_eV": {"initial_state": -0.49, "screening": -0.23}, "alignment_and_images_included_in_r²SCAN_eV": 0.07, "reference_sites_in_r²SCAN": [{"neighbours": "4 O at 1.68 Å", "Bader_charge_e": 2.83}]}, {"line": "O 1s", "atom": "O3", "which": "the O whose bonds the defect changes most, or one of several such, which is on or near a site of its own, 1.7 Å from the nearest part of the defect", "neighbours_in_r²SCAN": "1 Si at 1.68 Å and 1 As at 1.69 Å", "Bader_charge_in_r²SCAN_e": -1.32, "against": "the line of O in the perfect crystal", "shift_eV": {"r²SCAN": 1.7, "HSE06": 1.75, "PBEsol": 1.61}, "agreement_between_methods": "The three methods agree on the sign. They span 0.14 eV, or 8% of their mean size.", "parts_in_r²SCAN_eV": {"initial_state": 2.36, "screening": -0.66}, "alignment_and_images_included_in_r²SCAN_eV": 0.79, "reference_sites_in_r²SCAN": [{"neighbours": "2 Si at 1.61 to 1.62 Å", "Bader_charge_e": -1.62}]}], "structure_in_r²SCAN": {"shape": "One S lies 0.70 Å from a 2-fold site of O, with 1 As at 2.10 Å, 1 Si at 2.14 Å and 1 O at 2.74 Å. One As lies on a 4-fold site of Si, with 3 O at 1.69 to 1.70 Å and 1 S at 2.10 Å. Those two atoms are 2.10 Å apart.", "largest_force_eV_per_Å": 0.03, "triplet_above_the_closed_shell_at_this_structure_and_k_point_eV": 4.18, "nearest_and_most_shifted_atoms": {"columns": "atom, x, y and z (Å from the defect's middle), Bader charge (e), and initial-state shift (eV; As 3d, O 1s, S 2p and Si 2p) from its own site in the perfect crystal, or for one of the defect's own atoms from its reference", "rows": ["S1 -0.524 -0.599 0.684 -0.75 +2.52", "As2 0.524 0.599 -0.684 +2.37 -0.49", "O3 -0.108 2.090 -1.156 -1.32 +2.36", "O4 2.076 0.914 -0.074 -1.33 +2.23", "O5 0.669 -0.313 -2.112 -1.34 +2.13", "Si6 -2.334 0.388 1.256 +3.13 +1.23", "O7 -2.991 -0.944 1.837 -1.60 +1.03", "O8 -0.627 -3.501 0.087 -1.62 +0.66", "O9 0.543 -2.874 2.374 -1.62 +0.74", "O10 -3.097 0.955 -0.027 -1.61 +1.10", "O11 -2.066 1.496 2.363 -1.61 +1.10", "Si12 1.529 -1.668 -2.544 +3.22 +1.12", "O13 2.339 -1.042 1.790 -1.61 +0.99", "Si14 2.967 0.321 1.218 +3.23 +1.17", "Si15 -1.087 2.622 -2.410 +3.23 +1.18", "O16 0.513 -0.576 3.668 -1.62 +0.65"]}, "references": {"As_Si(+1)": "One As lies on a 4-fold site of Si, with 4 O at 1.68 Å.", "S_O(0)": "One S lies 0.62 Å from a 2-fold site of O, with 2 Si at 2.07 to 2.08 Å."}, "primitive_cell_Å": ["4.9192 0.0000 0.0000", "-2.4596 4.2602 0.0000", "0.0000 0.0000 5.4160"], "supercell_matrix": [[-2, 1, 0], [-2, -3, 0], [2, 1, 2]], "nearest_image_Å": 13}, "run_times": ["r²SCAN relaxation in VASP, with core levels and a triplet's single point, 2 runs (144 atoms): 992 to 1,384 s each on 16 vCPUs (AMD EPYC).", "r²SCAN relaxation of the perfect cell in VASP, with core levels and Bader charges (144 atoms): 271 s on 16 vCPUs (Intel Xeon).", "r²SCAN relaxation in VASP, with core levels, a triplet's single point and Bader charges (144 atoms): 1,133 s on 16 vCPUs (AMD EPYC).", "r²SCAN single point in VASP, and its Bader charges in critic2, 4 runs (144 atoms): 183 to 231 s each on 16 vCPUs (AMD EPYC, Intel Xeon).", "r²SCAN single points without a core hole and with each, in VASP, from a semilocal warm-up, 4 runs (144 atoms): 248 to 765 s each on 16 vCPUs (AMD EPYC, Intel Xeon).", "HSE06 single point without a core hole, in VASP, from a semilocal warm-up, 4 runs (144 atoms): 596 to 799 s each on 16 vCPUs (AMD EPYC).", "HSE06 single point with a core hole, in VASP, from a semilocal warm-up, 6 runs (144 atoms): 463 to 1,213 s each on 16 vCPUs (AMD EPYC, Intel Xeon).", "PBEsol single points without a core hole and with each, in VASP, from a semilocal warm-up, 4 runs (144 atoms): 157 to 440 s each on 16 vCPUs (AMD EPYC).", "PBEsol single point without a core hole, in VASP, from a semilocal warm-up (144 atoms): 74 s on 16 vCPUs (Intel Xeon)."]}